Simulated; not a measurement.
{"formula": "Mn2VF6", "space_group": "P4_2/mnm", "property": "phonon spectrum", "method": {"name": "harmonic phonons by finite displacements in r²SCAN+U", "program": "The DFT code for the forces and phonopy 4.13 for the interpolation, with our own scripts for the force constants and sums", "known_error": "In our tests of r²SCAN on magnetic insulators, mostly with a U, the highest optical frequency at Γ, without any longitudinal shift, was typically 1% from the measured one and at worst 35% (17 crystals), and the entropy, which lacks the spins' part, up to 22% too low (4)."}, "notes": ["The force constants are from frozen waves at 6 distinct wavevectors, on a superlattice that is at least 9 Å across.", "The LO–TO splitting is from Born charges and ε∞ found by perturbation theory with PBEsol+U, on the crystal as relaxed in PBEsol+U, with a U of 3.9 eV on Mn and 2.4 eV on V, so the longitudinal modes and the highest frequency are less sure than the rest.", "The optical frequencies at Γ are without the shift of the longitudinal modes.", "On a superlattice under 10 Å across the displacements may be off by 5% or more, since it has few of the long waves on which they rest.", "The sums over the modes are given whether or not the crystal survives to each temperature, and leave out anharmonicity, thermal expansion and the spins' part.", "An instability between the calculated wavevectors could be missed, as could a weak one to a uniform strain.", "The Debye temperature is that of a Debye spectrum with the same mean frequency, and can lie far from the usual one, which rests on the sound waves.", "The dispersion's lines are in the reciprocal axes of the conventional cell, and run from Γ up to the wave that doubles the primitive cell. A point with * is interpolated, which is least sure for the lowest branches, and can make a real mode imaginary. At ζ = 0 the longitudinal modes have their shift for that direction. On a superlattice under 10 Å across, a low mode with * can be off by half or more, as one was in our test of HfVGe.", "The remaining notes are on the crystal's structure and ground state.", "In our tests on five chlorides and bromides, the gap in r²SCAN with a U was up to 1.5 eV too narrow. We have tested no fluoride, whose gap may be several eV too narrow.", "r²SCAN+U can choose the wrong magnetic order, or give one to a crystal that really has none."], "structure": {"cell": {"a": 4.859, "c": 9.896}, "sites": [["Mn", "4e", 0, 0, 0.3339], ["V", "2a", 0, 0, 0], ["F", "4f", 0.3031, 0.3031, 0], ["F", "8j", 0.3069, 0.3069, 0.3354]], "relaxed_in": "r²SCAN+U (U = 1.7 eV on Mn and 1 eV on V)", "starting_structure": "a calculated one from the Alexandria database"}, "values": {"has_imaginary_modes": false, "highest_frequency_cm-1": 511, "optical_frequencies_at_gamma_cm-1": [52, 83, 83, 102, 102, 108, 132, 134, 134, 137, 152, 152, 175, 175, 183, 197, 197, 197, 209, 212, 212, 224, 224, 241, 253, 260, 260, 268, 268, 305, 305, 308, 308, 323, 335, 338, 355, 363, 369, 369, 381, 390, 393, 393, 396, 396, 453, 456, 464, 483, 484], "highest_longitudinal_frequency_at_gamma_cm-1": 511, "frequencies_at_zone_boundary_cm-1": {"Z": [45, 45, 47, 47, 77, 77, 112, 112, 114, 114, 148, 148, 151, 151, 162, 162, 174, 174, 176, 176, 177, 177, 207, 207, 238, 238, 258, 258, 273, 273, 275, 275, 292, 292, 315, 315, 334, 334, 350, 350, 369, 369, 384, 384, 393, 393, 395, 395, 448, 448, 475, 475, 497, 497], "A": [64, 64, 76, 76, 83, 83, 128, 128, 135, 135, 142, 142, 142, 142, 146, 146, 149, 149, 150, 150, 185, 185, 191, 191, 263, 263, 268, 268, 286, 286, 292, 292, 298, 298, 319, 319, 320, 320, 333, 333, 368, 368, 370, 370, 396, 396, 397, 397, 445, 445, 454, 454, 467, 467], "M": [64, 64, 65, 65, 94, 94, 102, 102, 127, 127, 135, 135, 136, 136, 144, 144, 149, 149, 161, 161, 222, 222, 225, 225, 232, 232, 258, 258, 263, 263, 304, 304, 310, 310, 311, 311, 319, 319, 338, 338, 366, 366, 369, 369, 396, 396, 399, 399, 449, 449, 451, 451, 466, 466], "X": [88, 88, 100, 100, 107, 107, 116, 116, 121, 121, 124, 124, 155, 155, 155, 155, 167, 167, 183, 183, 186, 186, 197, 197, 247, 247, 248, 248, 259, 259, 273, 273, 296, 296, 311, 311, 319, 319, 342, 342, 346, 346, 385, 385, 409, 409, 418, 418, 438, 438, 455, 455, 501, 501], "R": [94, 94, 99, 99, 106, 106, 112, 112, 123, 123, 147, 147, 152, 152, 163, 163, 164, 164, 172, 172, 179, 179, 196, 196, 224, 224, 246, 246, 272, 272, 275, 275, 299, 299, 313, 313, 328, 328, 333, 333, 357, 357, 388, 388, 408, 408, 409, 409, 428, 428, 475, 475, 492, 492]}, "dispersion_cm-1": {"(ζ, 0, 0)": {"ζ = 0": [0, 0, 0, 52, 83, 83, 102, 102, 108, 132, 134, 134, 137, 152, 159, 175, 183, 197, 197, 197, 202, 209, 212, 212, 224, 225, 241, 253, 260, 260, 268, 269, 305, 305, 308, 311, 323, 335, 338, 355, 363, 369, 369, 381, 390, 393, 393, 395, 453, 456, 464, 483, 484, 511], "ζ = 1/4*": [46, 71, 74, 88, 89, 96, 98, 112, 115, 119, 130, 131, 151, 152, 157, 165, 170, 177, 184, 195, 200, 201, 208, 208, 230, 237, 254, 256, 258, 263, 267, 269, 300, 302, 305, 308, 321, 324, 339, 347, 354, 354, 380, 388, 392, 397, 403, 422, 449, 450, 461, 464, 488, 509], "ζ = 1/2": [88, 88, 100, 100, 107, 107, 116, 116, 121, 121, 124, 124, 155, 155, 155, 155, 167, 167, 183, 183, 186, 186, 197, 197, 247, 247, 248, 248, 259, 259, 273, 273, 296, 296, 311, 311, 319, 319, 342, 342, 346, 346, 385, 385, 409, 409, 418, 418, 438, 438, 455, 455, 501, 501]}, "(ζ, ζ, 0)": {"ζ = 0": [0, 0, 0, 52, 83, 83, 102, 102, 108, 132, 134, 134, 137, 152, 159, 175, 183, 197, 197, 197, 202, 209, 212, 212, 224, 225, 241, 253, 260, 260, 268, 269, 305, 305, 308, 311, 323, 335, 338, 355, 363, 369, 369, 381, 390, 393, 393, 395, 453, 456, 464, 483, 484, 511], "ζ = 1/4*": [42, 62, 75, 92, 95, 103, 111, 112, 123, 130, 133, 136, 144, 146, 156, 159, 166, 166, 171, 173, 187, 195, 223, 228, 232, 245, 247, 249, 262, 262, 268, 291, 296, 307, 308, 308, 316, 324, 336, 347, 353, 368, 369, 385, 396, 397, 416, 421, 432, 442, 463, 465, 481, 498], "ζ = 1/2": [64, 64, 65, 65, 94, 94, 102, 102, 127, 127, 135, 135, 136, 136, 144, 144, 149, 149, 161, 161, 222, 222, 225, 225, 232, 232, 258, 258, 263, 263, 304, 304, 310, 310, 311, 311, 319, 319, 338, 338, 366, 366, 369, 369, 396, 396, 399, 399, 449, 449, 451, 451, 466, 466]}, "(0, 0, ζ)": {"ζ = 0": [0, 0, 0, 52, 83, 83, 102, 102, 108, 132, 134, 134, 137, 152, 152, 175, 175, 183, 197, 197, 197, 209, 212, 212, 224, 224, 241, 260, 260, 264, 268, 268, 305, 305, 308, 308, 335, 338, 344, 355, 369, 369, 381, 390, 393, 393, 395, 395, 452, 453, 464, 483, 484, 498], "ζ = 1/4*": [23, 23, 57, 60, 69, 69, 96, 110, 110, 138, 138, 145, 147, 153, 153, 164, 174, 174, 176, 187, 187, 201, 211, 214, 232, 232, 249, 259, 259, 270, 270, 279, 298, 298, 313, 313, 332, 337, 346, 354, 369, 369, 381, 388, 393, 393, 395, 395, 449, 450, 468, 480, 490, 499], "ζ = 1/2": [45, 45, 47, 47, 77, 77, 112, 112, 114, 114, 148, 148, 151, 151, 162, 162, 174, 174, 176, 176, 177, 177, 207, 207, 238, 238, 258, 258, 273, 273, 275, 275, 292, 292, 315, 315, 334, 334, 350, 350, 369, 369, 384, 384, 393, 393, 395, 395, 448, 448, 475, 475, 497, 497]}}, "density_of_states": {"bin_width_cm-1": 40, "percent_of_modes": [0, 4, 12, 14, 12, 5, 11, 10, 9, 8, 5, 7, 3]}, "mean_frequency_cm-1": 256, "mean_frequency_by_element_cm-1": {"Mn": 201, "V": 259, "F": 274}, "debye_temperature_of_the_mean_frequency_K": 491, "widest_gap_cm-1": 0, "zero_point_energy_meV_per_atom": 47.6, "vibrational_free_energy_meV_per_atom": {"50 K": 47, "100 K": 45, "200 K": 33, "298 K": 12, "600 K": -94, "1000 K": -292}, "vibrational_entropy_J_per_K_mol_atoms": {"50 K": 1.7, "100 K": 6.6, "200 K": 16.9, "298 K": 24.9, "600 K": 41.0, "1000 K": 53.5}, "isochoric_heat_capacity_J_per_K_mol_atoms": {"50 K": 4.0, "100 K": 10.7, "200 K": 18.6, "298 K": 21.6, "600 K": 24.0, "1000 K": 24.6}, "isochoric_specific_heat_at_298_K_J_per_g_K": 0.707, "mean_on_site_force_constant_N_per_m": {"Mn": 163, "V": 245, "F": 101}, "rms_displacement_along_one_axis_at_298_K_Å": {"Mn": 0.091, "V": 0.082, "F": 0.117}, "rms_displacement_along_one_axis_at_0_K_Å": {"Mn": 0.045, "V": 0.042, "F": 0.066}, "rms_displacement_by_axis_at_298_K_Å": {"Mn": {"c": 0.081, "perpendicular to c": 0.096}, "V": {"c": 0.076, "perpendicular to c": 0.085}, "F": {"c": 0.099, "perpendicular to c": 0.125}}}, "ground_state": {"method": "r²SCAN+U", "program": "dft", "energy_above_hull_meV_per_atom": 2, "magnetic_order": "antiferromagnetic"}, "notes_on_the_results": {"notes": ["The zone's boundary is listed only where a wave doubles the cell. The softest mode there has 46% of its kinetic energy on Mn, 38% on F and 17% on V, and moves the atoms mostly perpendicular to c.", "The spectrum has no gap wider than 6 cm⁻¹.", "The forces are those of its calculated antiferromagnetic order at 0 K."]}, "run_times": {"this_property": ["r²SCAN+U single point, 42 runs (spin-polarised): from 15 s (18 atoms, 128 k-points) to 95 s (36 atoms, 64 k-points) on 16 vCPUs (AMD EPYC), summing to 45 min.", "PBEsol+U single point, 2 runs (18 atoms, spin-polarised): 16 s (75 k-points) and 35 s (192 k-points) on 4 vCPUs (AMD EPYC).", "PBEsol+U relaxation (18 atoms, 75 k-points, spin-polarised, 4 steps): 12 s on 16 vCPUs (AMD EPYC).", "PBEsol+U single point with band energies, 2 runs (18 atoms, 192 k-points, spin-polarised): 10 s (bands at 5 k-points) and 11 s (bands at 66 k-points) on 16 vCPUs (AMD EPYC).", "PBEsol+U DFPT permittivity and Born charges with their ground state (18 atoms, 64 k-points, further k-points of its own for the field's response, spin-polarised): 47 s on 16 vCPUs (AMD EPYC).", "phonopy, phonon spectrum and thermal properties from given force constants (18 atoms): 3 s on 4 vCPUs (AMD EPYC).", "phonopy, phonon density of states from given force constants (18 atoms): 2 s on 4 vCPUs (AMD EPYC).", "phonopy, phonon dispersion from given force constants (18 atoms): 2 s on 4 vCPUs (AMD EPYC).", "Together these used 12 vCPU-hours."]}}